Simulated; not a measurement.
{"film": "amorphous In–Zn oxide (In:Zn = 2:1)", "defect": "an oxygen vacancy", "method": "Plane-wave PAW DFT in VASP 6.6.1, with the potentials In_d, Ga_d_GW, Zn, O and H, at 450 eV, in a periodic amorphous cell of about 72 metal atoms, made self-consistent at the one k-point (¼, ¼, ¼). Each run begins with a rough one in PBEsol, which in a charged cell gives a BRMIX warning, as it starts from neutral atoms. Every run is a single point at a structure that r²SCAN relaxed in our DFT code, in a cell that a learned potential had quenched. A defect's structure is a minimum from a search about one site. It needn't be the lowest there, nor its charge the stable one. The cell has one defect for about 100 O, and a uniform background cancels any charge. Its O are matched to the perfect film's by the least movement, which also names any vacant site, and a distance from the defect is from the nearest of that site and its H. r²SCAN and LAK are meta-GGAs, and HSE06 is a screened hybrid. A quadrupole coupling, as NMR sees it, is C_Q = eQV_zz/h, where V_zz is the largest principal value in size of the electric field gradient at the nucleus, with the atoms at rest and no spin. η is that tensor's asymmetry, from 0 to 1, and near 1 the sign of C_Q means little. Q is 2.85783 for ²H, −25.58 for ¹⁷O, 772 for ¹¹⁵In, 107 for ⁷¹Ga and 122 for ⁶⁷Zn, in mb (Pyykkö, Mol. Phys. 116, 1328, 2018), the last good to 8%. The cores are frozen, so their polarisation is left out. The atoms described are any H, any hydroxyl's O, the nearest metal to any H on metal and, where electrons are trapped, the nearby metal or pair of metals whose spheres gain most s electrons in r²SCAN. Beside an H, those must also match the metals that hold the electrons in our DFT code. If that leaves no O or no metal, the most changed one is added, which is that within 4 Å whose 1s level the defect moves most, up or down. In, Ga and Zn count as bonded to O within 2.65, 2.35 and 2.5 Å, and to H within 2.45, 2.2 and 2.25, and H to O within 1.3.", "film's_making": "The film is modelled by 8 cubic, periodic and stoichiometric cells of 168 atoms, with no surface and no hydrogen of their own. A learned potential cooled each from a melt, at 30 K/ps from 1,900 to 700 K, at no pressure. Most compositions were cooled more slowly, but those like this one then tend to crystallise. r²SCAN relaxed the cells to zero pressure, though a cube keeps a shear stress of about 1 GPa, and aged them: it put a vacancy (neutral, and +2) or a proton at each O, or a hydride beside each metal atom, relaxed, undid that and relaxed again, and kept any form that was over 0.04 eV lower with no O–O or metal–metal bond. A wider search can still find lower ones. A sputtered or ALD film isn't made so, and its structure may differ.", "known_errors": "Against PySCF's r²SCAN with all electrons in 11 small molecules, the gradients at In, Ga and Zn were on average 10 to 12% too small with the usual potentials, and 2 to 4% with semicore ones, which free the next s and p shells. With either they were about 4% too small at O, and 3% too large at H. In four cells of amorphous InGaZnO₄, semicore potentials raised In's by 10%, Ga's by 9% and Zn's by 4%. No value here is corrected for that. In five defects' cells with the usual potentials, a cutoff of 600 eV or four k-points moved an element's in r²SCAN by under 1% on average. No larger cell was tried, and no second code has repeated a film.", "lab_check": "Against seven measured couplings of Zn, Ga and O in crystalline oxides and hydroxides, r²SCAN's median miss was 20%, which misses our bar of 15%, LAK's 20% and HSE06's 18%. r²SCAN's were 20 to 26% too small at three Ga, 43% at the one Zn, and up to 17% too large at three O. With semicore potentials, which we tried afterwards, its median miss was 18%. We found none at In or H, or in a film.", "series": "Quadrupole couplings: oxygen vacancies in amorphous In–Zn oxide (In:Zn = 2:1)", "cell": {"name": "cell 1, site 102", "atoms_with_no_defect": "In48 Zn24 O96", "side_Å": 13.05, "film's_density_g/cm³": 6.48}, "charge": "+2", "metals_about_the_vacant_site_in_the_perfect_film": "In3", "atoms_within_4_Å_of_the_defect_or_described_below,_by_their_numbers_in_this_cell,_xyz_in_Å": "the vacant site: 0.00 0.00 0.00; In 22: 0.01 0.44 -2.09; O 123: 1.31 -0.65 2.14; In 35: -0.30 0.62 2.54; O 108: -1.82 -0.58 -1.89; O 136: 1.50 1.82 -1.38; O 155: -0.80 2.33 1.26; O 113: 2.92 -0.77 -0.86; O 121: -2.04 -2.44 0.79; O 103: -2.27 -0.12 2.48; In 6: 1.32 3.09 0.49; In 28: -3.25 -1.26 -0.33; In 12: 2.96 -1.51 1.14; O 127: -3.48 0.82 -0.13; O 104: -1.18 2.07 -2.68; Zn 58: -2.53 2.62 0.35; O 73: 2.60 1.99 1.72; O 117: 1.06 -0.50 -3.52; Zn 61: 3.34 1.09 -1.28; Zn 52: -1.87 -2.14 2.70", "about_this_form": ["A wider search in r²SCAN has since found a lower form at this site and charge."], "nuclei": [{"nucleus": "¹⁷O of atom 155", "is": "the most changed O within 4 Å", "neighbours_(and_how_many_O_each_metal_has)": "Zn at 1.97 Å (4 O), In at 2.20 Å (5 O), In at 2.27 Å (7 O), In at 2.37 Å (6 O)", "from_the_defect_Å": 2.76, "in_the_perfect_film": "Zn at 1.94 Å (4 O), In at 2.15 Å (6 O), In at 2.19 Å (6 O), In at 2.42 Å (6 O)", "moved_from_there_Å": 0.33, "in_the_perfect_film_in_r²SCAN": {"C_Q_MHz": -2.92, "η": 0.66}, "C_Q_MHz": {"r²SCAN": -2.89, "LAK": -2.78, "HSE06": -3.0}, "η": {"r²SCAN": 0.32, "LAK": 0.24, "HSE06": 0.38}}, {"nucleus": "¹¹⁵In of atom 22", "is": "the most changed metal within 4 Å", "neighbours": "O at 2.01, 2.10, 2.11 and 2.15 Å; nearest metal In at 3.33 Å", "from_the_defect_Å": 2.13, "in_the_perfect_film": "O at 2.05, 2.06, 2.16, 2.20 and 2.28 Å; nearest metal In at 3.18 Å", "moved_from_there_Å": 0.12, "in_the_perfect_film_in_r²SCAN": {"C_Q_MHz": -224, "η": 0.18}, "C_Q_MHz": {"r²SCAN": 345, "LAK": 336, "HSE06": 367}, "η": {"r²SCAN": 0.34, "LAK": 0.34, "HSE06": 0.34}}], "other_atoms_within_4_Å": {"columns": "the atom (and its neighbours), its distance from the defect in Å, C_Q in MHz in the perfect film in r²SCAN, the same here in r²SCAN, LAK and HSE06, and η here in r²SCAN", "rows": ["O 123 (In3) 2.59 4.98 5.61 5.19 5.92 0.84", "In 35 (5 O, was 6 O) 2.63 192 196 193 207 0.25", "O 108 (In4) 2.69 -1.48 -3.88 -3.63 -4.08 0.71", "O 136 (In3Zn) 2.73 -2.33 -2.96 -2.91 -3.08 0.57", "O 113 (In2Zn) 3.14 4.99 4.44 4.15 4.64 0.74", "O 121 (In2Zn) 3.27 4.65 5.02 4.58 5.29 0.56", "O 103 (In2Zn2, was In3Zn2) 3.36 1.96 -2.54 -2.39 -2.79 0.32", "In 6 (6 O) 3.40 -327 -265 -264 -280 0.27", "In 28 (5 O) 3.50 -253 -206 -204 -219 0.24", "In 12 (5 O) 3.51 -183 182 179 194 0.78", "O 127 (In3Zn) 3.58 3.01 4.86 4.48 5.15 0.50", "O 104 (In4) 3.59 -1.96 2.29 2.09 2.46 0.95", "Zn 58 (4 O) 3.66 -19.2 -20.5 -20.8 -21.5 0.81", "O 73 (In3) 3.70 -4.19 -4.95 -4.67 5.24 0.98", "O 117 (In2Zn) 3.71 5.19 4.85 4.48 5.13 0.55", "Zn 61 (4 O) 3.74 25.5 -18.8 -19.2 -19.4 0.89", "Zn 52 (4 O, was 5 O) 3.92 10.0 14.9 15.3 15.2 0.10"]}, "run_times": ["r²SCAN ground state, with core levels and field gradients, in VASP, 2 runs (167 to 168 atoms): 369 to 677 s each on 16 vCPUs (AMD EPYC).", "LAK ground state, with core levels and field gradients, in VASP (167 atoms): 852 s on 16 vCPUs (Intel Xeon).", "HSE06 ground state, with core levels and field gradients, in VASP (167 atoms): 2,751 s on 16 vCPUs (Intel Xeon)."]}